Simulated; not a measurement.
{"formula": "Cs2NpTa3O12", "space_group": "R-3m", "property": "relaxed structure and formation energy", "method": {"name": "r²SCAN", "program": "dft", "known_error": "On compounds of Pa to Cm in our tests, with or without rVV10, it missed over 50 measured formation enthalpies by 0.07 to 0.08 eV per atom and 147 volumes by 2.2% on average."}, "notes": ["A learned potential took the relaxation's first steps, and DFT finished it. No distortion of lower symmetry was looked for, except any that an order of spins or orbitals brings, so the crystal may be unstable against one.", "The values with spin–orbit coupling rest on a further run, with no atom moved. All the others leave it out. With Pa to Cm we haven't tested the coupling's effect on the formation energy against measurement, and it can differ much between functionals and between programs.", "The hull is built from a list of measured and predicted phases of these elements, in the same method. Most of those were relaxed by a learned potential and then loosely by DFT, which in a few left the potential's cell as it was.", "In our tests the cohesive energies of 22 transition metals missed by 0.4 eV per atom on average, and a compound carries its elements' errors in proportion.", "In our tests the cohesive energies of Th to Cm missed by up to 1 eV per atom.", "A label such as O1 counts that element's sites, in the structure's order.", "The formation energy is relative to bcc Cs, α-Np, bcc Ta and O₂ molecules.", "Our list of phases has no other structure of this formula, so none was compared.", "Neptunium has no stable isotope, so this crystal is radioactive.", "Where empty 5f levels set the gap, that in r²SCAN can be far narrower than a hybrid functional's, and we haven't tested it against measurement.", "With spin–orbit coupling a gap in r²SCAN is usually too narrow, so it needn't be nearer the real one than the gap without."], "values": {"formation_energy_eV_per_atom": -2.897, "energy_above_hull_meV_per_atom": 12, "cohesive_energy_eV_per_atom": 6.43, "band_gap_eV": 0.89, "gap_is_direct": true, "least_direct_gap_eV": 0.89, "density_g_per_cm3": 6.9, "volume_Å3_per_atom": 16.56, "magnetic_order": "none", "formation_energy_with_spin_orbit_eV_per_atom": -2.918, "band_gap_with_spin_orbit_eV": 0.76, "least_direct_gap_with_spin_orbit_eV": 0.76, "dimensions_of_bonding": 3, "is_polar": false, "nearest_neighbours_Å": {"Ta–O": 1.96, "Np–O": 2.01, "Cs–O": 3.23}, "neighbours": {"Cs": "15 O at 3.23 to 3.75 Å [3 more O at 4.10 Å]", "Np": "6 O at 2.01 Å [NpO₆ octahedron]", "Ta": "6 O (4 at 1.96 and 2 at 2.03 Å) [TaO₆ octahedron]", "O1": "2 Ta at 1.96 Å (143° apart) and 2 Cs at 3.23 and 3.66 Å", "O2": "1 Np at 2.01 Å, 1 Ta at 2.03 Å and 3 Cs (1 at 3.41 and 2 at 3.75 Å)"}, "shortest_distances_of_other_pairs_Å": {"Ta–Ta": 3.71, "Np–Ta": 3.79}, "lowest_mixture_of_other_formulas": [{"formula": "CsNpTaO6", "space_group": "Imma", "share_of_atoms": 0.5, "formation_energy_eV_per_atom": -2.978, "structure_is_from": "Alexandria"}, {"formula": "Cs3Ta5O14", "space_group": "Pbam", "share_of_atoms": 0.282, "formation_energy_eV_per_atom": -2.985, "structure_is_from": "the Materials Project"}, {"formula": "Cs4Ta11O30", "space_group": "R-3m", "share_of_atoms": 0.192, "formation_energy_eV_per_atom": -3.003, "structure_is_by_analogy": true}, {"formula": "O2", "space_group": "C2/m", "share_of_atoms": 0.026, "formation_energy_eV_per_atom": -0.028, "structure_is_from": "the Materials Project"}], "energy_above_that_mixture_meV_per_atom": 12}, "structure": {"cell": {"a": 7.413, "c": 18.787}, "sites": [["Cs", "6c", 0, 0, 0.3859], ["Np", "3a", 0, 0, 0], ["Ta", "9d", 0.5, 0, 0.5], ["O", "18h", 0.1244, 0.8756, 0.1847], ["O", "18h", 0.1271, 0.8729, 0.9378]], "relaxed_in": "r²SCAN", "before_relaxation": {"source": "a calculated one from the Alexandria database", "space_group": "R-3m", "cell": {"a": 7.489, "c": 18.968}, "sites": [["Cs", "6c", 0, 0, 0.3854], ["Np", "3a", 0, 0, 0], ["Ta", "9d", 0.5, 0, 0.5], ["O", "18h", 0.1241, 0.8759, 0.1847], ["O", "18h", 0.1267, 0.8733, 0.9376]]}}, "notes_on_the_results": {"notes": ["Through its 6 O, Np shares corners with 6 Ta. Through its 6 O, Ta shares corners with 2 Np and 4 Ta (Ta–O–Ta 143°). That count leaves out Cs.", "No moments survive from a start with parallel spins.", "The band gap is direct, at a point near k = (0.35, 0.35, 0). The conduction bands are as low at Γ, to within 0.01 eV. Here k is in the reciprocal axes of the conventional cell."]}, "run_times": {"relaxation_and_ground_state": ["The learned potential PET-OMat, first guess at the structure, which DFT may not use (18 atoms): 9 s on 4 vCPUs (Intel Xeon).", "r²SCAN single point, 4 runs (18 atoms): from 16 s (50 k-points) to 35 s (3×3×3 k-mesh, spin-polarised) on 4 vCPUs (Intel Xeon), summing to 99 s.", "r²SCAN single point (18 atoms, 3×3×3 k-mesh, spin-polarised): 15 s on 16 vCPUs (AMD EPYC).", "r²SCAN relaxation (18 atoms, 4×4×4 k-mesh, 5 steps): 34 s on 16 vCPUs (Intel Xeon).", "r²SCAN single point with band energies, 2 runs (18 atoms, 108 k-points): 4 s (bands at 32 k-points) and 11 s (bands at 61 k-points) on 16 vCPUs.", "r²SCAN+SOC single point with band energies, 2 runs (18 atoms, 50 k-points): 61 s (bands at 9 k-points) and 5.3 min (with a search for the band edges over many further k-points) on 16 vCPUs (Intel Xeon).", "Together these used 2.1 vCPU-hours."]}}